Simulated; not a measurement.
{"formula": "MnCoP", "space_group": "Pnma", "property": "magnetic ground state among collinear orders", "method": {"name": "r²SCAN", "program": "dft", "known_error": "On metals of V to Ni other than oxides and halides in our tests, it told rightly whether a magnet has a net moment or is an antiferromagnet in 82 of 96, made strong magnets' net moments 14% too large on average, and gave moments to 13 of 22 that have no magnetic order."}, "notes": ["The moments are spins alone, and a site's is that within a sphere whose radius is about 0.4 of its atom's shortest bond.", "Moments that are too large can reverse the polarisation's sign, as they do in iron.", "In our tests r²SCAN made most magnetic metals' net moments too large, a few by over half. A weak moment can be several times too large, and even a large one may not be real.", "r²SCAN's large moments on Mn made several metals' volumes over 5% too large in our tests."], "caution": "Some of these results are doubtful; see the notes after them.", "values": {"magnetic_order": "ferromagnetic", "kind_of_order_is_decided_in_this_method": true, "net_moment_μB_per_formula_unit": 3.13, "magnetisation_T": 1.08, "site_moments_μB": {"Mn": 3.14, "Co": 0.08, "P": -0.07}, "spin_polarisation_at_fermi_level_percent": -48, "list_of_orders": [{"order": "parallel spins", "energy_meV_per_magnetic_atom": 0}, {"order": "spins opposed in none of the Mn–Mn pairs at 2.84 Å, half at 3.15 Å and none at 4.74 Å", "energy_meV_per_magnetic_atom": 53}, {"order": "spins opposed in none of the Mn–Mn pairs at 2.84 Å, all at 3.15 Å and none at 4.74 Å", "energy_meV_per_magnetic_atom": 132}, {"order": "spins opposed in all of the Mn–Mn pairs at 2.84 Å, half at 3.15 Å and none at 4.74 Å", "energy_meV_per_magnetic_atom": 156}]}, "measured": ["The measured magnetic order is ferromagnetic (quoted by Shen et al., Journal of the American Chemical Society, 2021).", "The measured net moment is 3.03 μB per formula unit, from the magnetisation (Fruchart et al., Journal of Applied Physics, 1969).", "A real order can be non-collinear, or repeat over a longer distance than any of the few arrangements that are calculated.", "A measured moment includes the orbital part, which a calculation without spin–orbit coupling leaves out.", "Measured: net moment 1.01 μB/atom (from the magnetisation).", "Measured: saturation moment per atom 1.01 μB (powder, magnetization).", "Measured: saturation moment per atom 1 μB (approximate)."], "structure": {"cell": {"a": 5.926, "b": 3.45, "c": 6.631}, "sites": [["Mn", "4c", 0.0263, 0.25, 0.1683], ["Co", "4c", 0.1412, 0.25, 0.5659], ["P", "4c", 0.2689, 0.25, 0.8748]], "relaxed_in": "r²SCAN", "starting_structure": "a measured one from the Crystallography Open Database"}, "ground_state": {"method": "r²SCAN", "program": "dft", "energy_above_hull_meV_per_atom": 0}, "notes_on_the_results": {"notes": ["By their coarse meshes of k-points, the list's energies can be several meV off.", "The polarisation is averaged over about 0.1 eV, and is negative since it favours the minority spin.", "This is the lowest state found from 13 collinear starts. The list's distances and energies, per Mn, are from rougher runs with fewer k-points, on the structure relaxed from parallel spins. With the two compared states relaxed and with the full k-points, the best other state lies 50 meV per Mn higher. The list leaves out further states, from +160 up."]}}